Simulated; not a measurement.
{"formula": "Ta3MoSeS7", "space_group": "R3m", "property": "magnetic ground state among collinear orders", "method": {"name": "r²SCAN+rVV10", "program": "dft", "known_error": "On metals with no moment on V to Ni or in an f shell in our tests, it told rightly whether a magnet has a net moment or is an antiferromagnet in 4 of 7, gave moments to 7 of 18 that have no magnetic order, and made weak magnets' moments several times too large. Its competing phases and elements may have used any of our builds. Put on one zero, their energies agreed within 0.13 meV per atom in nine of ten, but about one magnetic run in fifty ended in another state."}, "notes": ["The moments are spins alone, and a site's is that within a sphere whose radius is about 0.4 of its atom's shortest bond.", "A label such as Ta1 counts that element's sites, in the structure's order."], "caution": "Some of these results are doubtful; see the notes after them.", "structure": {"cell": {"a": 3.307, "c": 74.14}, "sites": [["Ta", "3a", 0, 0, 0], ["Ta", "3a", 0, 0, 0.2502], ["Ta", "3a", 0, 0, 0.5005], ["Mo", "3a", 0, 0, 0.7482], ["Se", "3a", 0, 0, 0.4373], ["S", "3a", 0, 0, 0.146], ["S", "3a", 0, 0, 0.1881], ["S", "3a", 0, 0, 0.3947], ["S", "3a", 0, 0, 0.6456], ["S", "3a", 0, 0, 0.6877], ["S", "3a", 0, 0, 0.8958], ["S", "3a", 0, 0, 0.9379]], "relaxed_in": "r²SCAN+rVV10", "starting_structure": "a calculated one, made by putting other elements into a structure from the Materials Project or the Crystallography Open Database and relaxing it with the learned potential PET-OMat"}, "values": {"magnetic_order": "ferromagnetic", "kind_of_order_is_decided_in_this_method": false, "net_moment_μB_per_formula_unit": 1.95, "magnetisation_T": 0.097, "site_moments_μB": {"Ta1": 0.29, "Ta2": 0.3, "Ta3": 0.27}, "spin_polarisation_at_fermi_level_percent": -51, "with_spin_orbit": {"sizes_of_spin_moments_μB": {"Ta": {"from": 0.0, "to": 0.19}}, "net_spin_moment_μB_per_formula_unit": 0.87}, "without_it_on_the_same_k_points": {"sizes_of_spin_moments_μB": {"Ta": 0.23}, "net_spin_moment_μB_per_formula_unit": 1.6}, "list_of_orders": [{"order": "parallel spins", "energy_meV_per_magnetic_atom": 0}, {"order": "spins opposed in none of the Ta2–Ta3 pairs at 6.45 Å, none of the Ta1–Ta2 pairs at 6.45 Å and all of the Ta1–Ta3 pairs at 12.53 Å", "energy_meV_per_magnetic_atom": 0.1}, {"order": "spins opposed in all of the Ta2–Ta3 pairs at 6.45 Å, none of the Ta1–Ta2 pairs at 6.45 Å and all of the Ta1–Ta3 pairs at 12.53 Å", "energy_meV_per_magnetic_atom": 0.3}]}, "ground_state": {"method": "r²SCAN+rVV10", "program": "dft", "energy_above_hull_meV_per_atom": 6}, "notes_on_the_results": {"notes": ["The values with spin–orbit coupling rest on a further run, with no atom moved and the spins started along c. All the others leave it out. A first run with the coupling lost most or all of the spin moments, or their order, so the values with it are from a repeat, which started from larger moments and ended lower in energy.", "By their coarse meshes of k-points, the list's energies can be several meV off.", "The polarisation is averaged over about 0.1 eV, and is negative since it favours the minority spin.", "The crystal's relaxation moved far from the starting structure.", "The magnetic order is undecided, since the lowest states are too close to rank with confidence. One of them has opposed spins and no net moment, and the values are for another. DFT often gives a metal weak moments that the real one lacks, so this one's may not be real.", "No state is clearly lower than this one, of those found from 22 collinear starts. The list's distances and energies, per Ta, are from rougher runs with fewer k-points, on the structure relaxed from parallel spins. With the two compared states relaxed and with the full k-points, the best other state lies within 0.1 meV per Ta of it. The list leaves out further states, from +0.4 up. One rougher run, whose opposed spins are slight within the atomic spheres, ended 3.7 meV per Ta above parallel spins, and isn't counted among the other states."]}}